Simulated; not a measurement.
{"material": "amorphous Ga₂₃La₂₂Te₅₅ oxide", "nominal_atomic_percent": {"Ga": 8.29, "La": 7.93, "O": 63.96, "Te": 19.82}, "how_its_cells_were_made": "The learned potential PET-MAD-S 1.6 cooled 6 melts of about 99 atoms (starting temperature 3300 to 3900 K) at 73 to 86 K/ps, with its pressure corrected to DFT's, to 45% of their starting temperature, and then to 300 K in a few ps. VASP, in r²SCAN+rVV10 without spin, then relaxed each glass's atoms and volume at 0 K. Springs kept the hot anions from pairing. So fast a quench leaves more disorder than a real glass has, and the composition may really crystallise or unmix.", "cell": "Number 2 of 6. One cell's values scatter about the glass's.", "atoms_in_the_cell": {"Ga": 8, "La": 8, "O": 64, "Te": 20}, "structure": {"method": "A learned potential's quench, last relaxed in r²SCAN+rVV10 by our DFT code.", "cubic_cell_side_angstrom": 11.603, "positions_angstrom": {"Ga": [[4.01, 7.86, 2.91], [6.16, 9.85, 3.88], [3.94, 11.32, 5.37], [1.19, 0.17, 8.57], [1.6, 1.77, 5.66], [11.06, 2.23, 9.91], [2.25, 4.02, 10.4], [11.36, 10.45, 5.92]], "La": [[6.3, 10.94, 0.61], [10.74, 5.41, 11.34], [7.91, 4.66, 8.49], [0.4, 4.93, 7.47], [10.55, 10.59, 0.07], [9.39, 4.82, 3.8], [4.39, 9.73, 8.68], [4.36, 1.93, 2.76]], "O": [[2.97, 3.21, 6.11], [9.88, 8.61, 8.56], [7.38, 10.21, 2.57], [0.2, 3.08, 5.84], [2.87, 11.34, 9.59], [5.8, 11.55, 9.46], [7.37, 7.05, 8.12], [9.51, 10.83, 6.3], [0.0, 0.67, 5.62], [2.61, 4.65, 8.55], [3.95, 4.72, 10.77], [0.22, 0.18, 1.73], [8.21, 10.57, 10.61], [0.54, 10.36, 7.64], [0.05, 4.23, 2.78], [6.66, 4.39, 10.39], [7.45, 9.94, 8.08], [0.49, 3.75, 9.73], [4.28, 0.53, 0.64], [1.46, 4.8, 0.34], [9.09, 6.22, 9.87], [11.1, 1.41, 8.15], [2.81, 2.25, 10.65], [5.52, 3.68, 4.38], [9.44, 3.5, 10.31], [5.25, 3.34, 1.16], [0.14, 6.55, 9.38], [0.6, 0.69, 10.27], [7.24, 1.47, 10.88], [6.63, 1.24, 2.57], [9.81, 7.47, 3.69], [5.17, 8.62, 1.61], [3.59, 7.42, 8.86], [0.41, 6.62, 1.83], [5.83, 9.03, 10.6], [5.86, 3.42, 7.24], [6.96, 10.42, 5.46], [3.27, 8.91, 11.24], [0.32, 10.05, 4.05], [3.78, 10.08, 6.61], [7.07, 7.09, 0.3], [2.61, 0.77, 4.5], [4.31, 6.05, 3.41], [0.99, 9.35, 1.33], [10.94, 2.68, 0.74], [8.95, 0.49, 1.44], [9.91, 3.67, 7.57], [10.99, 8.57, 6.0], [4.84, 1.17, 6.27], [2.95, 7.04, 1.47], [2.66, 8.88, 3.59], [10.95, 5.87, 5.47], [7.88, 4.32, 5.76], [4.79, 11.06, 3.75], [2.22, 1.17, 7.37], [8.94, 2.5, 3.46], [0.41, 9.25, 10.22], [9.64, 8.28, 0.46], [2.12, 6.45, 6.62], [9.15, 5.75, 1.53], [5.51, 8.12, 4.23], [7.22, 5.95, 3.43], [1.98, 2.35, 1.98], [9.74, 1.09, 10.68]], "Te": [[0.16, 2.05, 2.36], [2.52, 0.52, 11.32], [5.21, 3.31, 10.9], [1.76, 7.94, 0.22], [3.89, 2.3, 7.47], [0.21, 8.33, 8.59], [7.64, 0.17, 9.28], [8.29, 0.67, 3.22], [8.77, 2.35, 0.17], [8.42, 7.5, 1.69], [8.25, 9.46, 6.42], [6.69, 2.87, 5.59], [5.78, 6.13, 4.56], [1.74, 10.4, 2.88], [11.47, 7.47, 4.54], [3.6, 6.02, 7.64], [5.17, 7.6, 11.59], [8.27, 7.89, 9.55], [10.32, 2.03, 6.53], [1.61, 5.21, 2.18]]}}, "density": {"method": "The volume that VASP's r²SCAN+rVV10 gave after the learned potential's quench.", "known_error": "It was 4% from the measured density (root mean square) in 45 oxide glasses and dense films.", "g_per_cm3": 5.58}, "thermal_conductivity": {"method": "Calculated by the harmonic theory of Allen and Feldman, in r²SCAN+rVV10 without spin, by our plane-wave PAW DFT code. That relaxed the cell's atoms again at its volume, to 0.003 eV/Å, and found its force constants by perturbation theory, at 500 eV and Γ. They were interpolated to 4×4×4 wavevectors, with the long-ranged forces of the Born charges. A mode's diffusivity sums its couplings to the others by the heat flux, and we gave that sum's delta function a Gaussian's standard deviation of 0.88 meV, which is four spacings of the lower half of the modes. The modes have Bose–Einstein statistics, and the structure is frozen at every temperature. Anharmonicity, the long free paths of sound waves, any electrons' heat and a film's interfaces are left out.", "known_error": "It usually reads low, and it failed its check on films. For about 55 bulk oxide glasses at room temperature, it gave a median 0.8 of the measured value, and 0.65 to 1.1 for eight in ten. About a quarter of those were measured as diffusivities, which we multiplied by our own heat capacities. For 19 oxide and nitride films the median was 0.8 too, but that range was 0.5 to 1.6, and it predicted the changes between one laboratory's films no better than assuming none. In–Zn and In–Ga–Zn oxides read 0.45 to 0.75, and no oxide of Hf or Zr could be checked. Other temperatures are nearly unchecked, and the cold values can be much lower still, as Si₃N₄'s was at 100 K.", "at_300_k_w_per_m_k": 0.544, "along_x_y_and_z_at_300_k_w_per_m_k": [0.576, 0.567, 0.488], "by_temperature_w_per_m_k": {"100 K": 0.324, "150 K": 0.412, "200 K": 0.472, "250 K": 0.514, "300 K": 0.544, "400 K": 0.581, "500 K": 0.602, "600 K": 0.614}}, "dielectric_response": {"method": "Perturbation theory in r²SCAN+rVV10 by our DFT code, on a shifted 2×2×2 mesh, with the ions' part from the harmonic modes at Γ. One soft mode can dominate that part in a cell.", "known_error": "These weren't themselves checked against measurements. In 356 oxide cells both constants were a median 2% above those of a method in VASP, whose static constant erred by about 25% against measured oxides. That one was 1.6 to 1.8 times too high for five of nine films with much La or Zr, and only 0.4 to 0.6 of the four highest measured constants, those of Nb₂O₅, SrTa₂O₆, LaLuO₃ and a bismuth borate.", "electronic_dielectric_constant": 4.11, "static_dielectric_constant": 19.1, "mean_born_charges_e": {"Ga": 3.16, "La": 4.34, "O": -2.15, "Te": 3.88}}, "run_times": ["r²SCAN+rVV10 relaxation, perturbation theory with a field and Allen–Feldman sums in our DFT code (100 atoms): 735 s on 16 vCPUs (AMD EPYC)."]}